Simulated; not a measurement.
{"formula": "CoNpF6", "space_group": "C2/m", "property": "effective masses", "method": {"name": "r²SCAN+U without spin–orbit coupling or phonons, as the bare bands' conductivity masses, averaged over each edge's carriers at 300 K", "program": "The DFT code and BoltzTraP2 26.3.1"}, "notes": ["A carrier's mass is the harmonic mean over directions.", "The distance to the next band is the least at one k-point, among the states within 0.1 eV of the edge.", "The moments are held in their order, which a real crystal may have lost at 300 K. Another order, even of nearly the same energy, can halve or double a heavy mass.", "Values are capped at 50 mₑ. A heavier mass is only rough, and the interpolation's noise can make it far too light.", "These masses can depend strongly on the U, and with the same U two codes differed by a quarter in one of our tests. Real carriers in such a crystal may hop as small polarons, which are left out.", "In reality an actinide's 5f bands are much changed by spin–orbit coupling and by correlation, which are left out, so the figures for any edge that is made of them are only a rough guide.", "The remaining notes are on the crystal's structure and ground state.", "A partly filled 5f shell has several states in r²SCAN, and a calculation can end in one that is up to 0.1 eV per atom above the lowest, with another gap and another ranking of the magnetic orders. An order of the 5f electrons can distort a crystal far more here than it really does: in our tests it strained a cubic one by 3.5%.", "The ground state's moments on neptunium are the spins alone, without the orbital moments that spin–orbit coupling brings. The real moments on neptunium, and their order, may be quite different, or they may vanish.", "r²SCAN puts the filled 5f levels of neptunium too high and the empty ones too low, so the real gap may be much wider than r²SCAN's, as it was by 1.5 to 2 eV in our tests of three dioxides.", "With spin–orbit coupling a gap in r²SCAN+U is usually too narrow, so it needn't be nearer the real one than the gap without.", "r²SCAN+U can choose the wrong magnetic order, or give one to a crystal that really has none."], "caution": "Some of these results are doubtful; see the notes after them.", "structure": {"cell": {"a": 9.812, "b": 5.966, "c": 5.687, "beta": 124.62}, "sites": [["Co", "2a", 0, 0, 0], ["Np", "2d", 0, 0.5, 0.5], ["F", "4i", 0.24, 0, 0.3453], ["F", "8j", 0.0496, 0.2429, 0.8095]], "relaxed_in": "r²SCAN+U (U = 2.3 eV on Co)", "starting_structure": "a calculated one from the Alexandria database"}, "values": {"electron_mass_mₑ": "over 50", "electron_masses_by_direction_mₑ": {"along b": "over 50", "normal to the bc plane": "over 50", "along c": "over 50"}, "electron_density_of_states_mass_mₑ": 41, "effective_density_of_conduction_states_at_300_K_per_cm3": 6.6e+21, "distance_to_the_next_conduction_band_of_its_spin_eV": 0.13, "hole_mass_mₑ": 48, "hole_masses_by_direction_mₑ": {"normal to the bc plane": 28, "along b": "over 50", "along c": "over 50"}, "hole_density_of_states_mass_mₑ": 31, "effective_density_of_valence_states_at_300_K_per_cm3": 4.3e+21, "distance_to_the_next_valence_band_of_its_spin_eV": 0.0}, "ground_state": {"method": "r²SCAN+U", "program": "dft", "energy_above_hull_meV_per_atom": 47, "magnetic_order": "antiferromagnetic", "kind_of_order_is_decided_in_this_method": false}, "notes_on_the_results": {"notes": ["Electrons: 1500 mₑ along b, 2700 normal to the bc plane and 14000 along c, with a harmonic mean of 2700. Their density-of-states mass, with all bands and valleys, is 40.9 mₑ. At the edge's own wavevector, the next band of its spin lies 0.13 eV higher. Among the states within 0.1 eV of the edge, that vertical distance is no smaller.", "Holes: 27.8 mₑ normal to the bc plane, 70 along b and 78 along c, with a harmonic mean of 47.6. Their density-of-states mass, with all bands and valleys, is 30.8 mₑ. Two bands of one spin meet at the edge, to within 5 meV.", "The gap of these bands, 2.05 eV, is well under HSE06's, 3.73, so their edges may be other states than the real ones, or have other shapes.", "The magnetic cell is twice as large as the crystal's primitive cell. That folds the bands, so the next band can be the same one, brought from another wavevector.", "A check of the slopes at some points suggests that the interpolation makes the electrons about 11% too heavy.", "The remaining notes are on the crystal's structure and ground state.", "The crystal's relaxation began in space group Fm-3m with 8 atoms in the primitive cell, and didn't keep that symmetry.", "The magnetic order is undecided, since the states that were compared may fill their orbitals differently."], "on_the_method": {"known_error": "We have no test on magnets or on bands as narrow as its electrons' and holes', whose masses depend strongly on the functional and the U, and whose real carriers often hop as small polarons."}}, "run_times": {"this_property": ["r²SCAN+U single point with band energies, 6 runs (16 atoms, 140 k-points, spin-polarised): from 50 s (bands at 63 k-points) to 2.8 min (bands at 113 k-points) on 16 vCPUs, summing to 9.5 min.", "BoltzTraP2, band interpolation and Boltzmann transport (16 atoms, 16 bands, 136 irreducible k-points): 7 s on 4 vCPUs (AMD EPYC).", "Together these used 2.5 vCPU-hours."]}}